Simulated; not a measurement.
{"step": "MoO2F2* → MoOF2* + O*", "covered_by": "NH*, 12 in the cell, or 10.7 a nm²", "face": "Mo(110)", "about": "Part of a network of reactions for the thermal atomic layer deposition of Mo on itself. The slab was cut from the crystal at rev-vdW-DF2's lattice (a = 3.149 Å), and is 6.7 Å thick, with its lowest 50% of atoms held. In rev-vdW-DF2's tests of this slab with Cl, CO and an adatom, a finer k-mesh than the energies' moved an energy of adsorption by up to 0.03 eV (1.5%), a wider cell (where the site was the same) by 0.02 eV (0.8%), and more held layers by 0.02 eV (0.9%), where the percentages are of those energies' mean size. ", "method": "Plane-wave PAW DFT in our DFT code. rev-vdW-DF2 made the structures and vibrations, from starts that learned potentials proposed, and r²SCAN+rVV10, optB88-vdW and RPBE are single points on those structures. optB88-vdW is close kin to rev-vdW-DF2, so their agreement shows little. RPBE has no dispersion, so it binds large fragments too weakly, to the slab and to each other. A star marks what is adsorbed. Energies are electronic, with no zero-point energy unless they say so. PET-MAD ran with D3 dispersion. The slab is Mo64, with its lowest 32 atoms held, in a cell of 1.12 nm² by 22.5 Å, with a dipole correction. Its k-mesh is 2×2 shifted for structures and 3×3 for energies, which are extrapolated from a Gaussian smearing of 0.2 eV. Each energy had a search for lower electronic states. rev-vdW-DF2's also tested for a magnet, and the other methods have spin only where it found one. In a bond or a structure the slab's atoms are marked (s) and the layer's (l), and z is from the slab's highest atom under the layer alone. Atoms count as bonded within 1.22 times the sum of their covalent radii plus 0.1 Å, and hollows of different stacking aren't told apart. Wavenumbers are with the slab held still, so by the reduced mass the stretch of a bond to one of its atoms is too low, by up to about half where that atom is much the lighter. The layer is held still too, so the stretch of a heavy atom's bond to one of its light atoms can be several times too low. The layer's copies are spectators, and whatever the equation names is added to them. Every structure has that same count, which stay whole on the slab but are arranged anew, and its energy is taken against the layer alone, as its own search arranged it, which needn't be the lowest way. What is added can squeeze the spectators into the rest of a small cell, which can cost more than on a wide face at this coverage. Only a metal atom that is added, bare or in a complex, may bond to spectators, and not if one of its ligands is their like. Any other bond to one counts as another species, and so as another step. Whether such a layer would form, or last at a process's temperature, isn't tested here. Each reactant and product is at its lowest found, in a cell of its own with the whole layer. But MoO2F2* was sought by landing the free molecule, so a lower form may lie behind a barrier. A path may pass through such a form, and the values still count from the given one.", "the_layer_alone_in_rev-vdW-DF2": {"copies_by_their_bonds": {"N to 3 Mo": 8, "N to 4 Mo": 4}}, "search": "The learned potential PET-MAD began 18 scans and 40 guesses with the bonds half made, tried tops in 96 further arrangements of the spectators, and refined the lowest. A further search put DFT's top on the clean face among the spectators. DFT tried only the lowest few paths, and a lower one may exist. Moves between sites, of the spectators too, are taken to be faster than the step.", "known_errors": ["Against 15 barriers of small molecules on Ru, Rh, Ir and NiAl, derived from measurements (three are those of functionals that match molecular beams, one of them RPBE), the mean absolute error was 0.41 eV (46% of the mean size) in rev-vdW-DF2, 0.50 (55%) in r²SCAN+rVV10, 0.35 (39%) in optB88-vdW and 0.16 (18%) in RPBE. On average rev-vdW-DF2 put the 7 from the gas 0.56 eV (77%) too low, the 5 splittings on the surface 0.29 eV (31%) too low and the 3 recombinations 0.28 eV (22%) too high. In rev-vdW-DF2, 29 differences between them of over 0.2 eV (0.87 on average) were 58% off, and 86% had the right sign. So rev-vdW-DF2 missed our pass mark (0.2 eV and 25%, with differences under 50% off and 85% right in sign). RPBE met it. Trends between faces are barely tested. No measured case had a halogen, a precursor or a large ligand, or was on Mo or a silicide.", "In all 26 whole reactions that were checked against tabulated enthalpies (of metal halides, carbonyls and RuO₄), all four methods put the way from the gaseous precursor to the film too far uphill, by a mean 1.6 to 1.9 eV a molecule (47% to 57% of the mean size). Their spread doesn't show this error, and how it's shared among the steps is unknown.", "That check is of clean faces. Among spectators only two values were checked, water's binding among O on Ru and CO's barrier to burning among O on Rh (with 0.44 of a layer, against the measured 0.5), and the mean absolute error was 0.18 eV (20% of the mean size) in rev-vdW-DF2, 0.33 (37%) in r²SCAN+rVV10, 0.18 (21%) in optB88-vdW and 0.27 (30%) in RPBE. These are too few for a pass.", "A lower arrangement may exist. A fragment that is no step's reactant has seldom had such a start.", "Of 161 random states and tops on covered faces, a search twice as long from another seed found one lower by over 0.1 eV for 29 (18%), by 1.12 eV at most, and only a higher one for 25. It found one for 1 of the 2 that had none.", "In 14 random cases with no spin in the narrower cells, VASP's r²SCAN+rVV10 gave the saddles' heights over their two ends within 0.008 eV of this program's on average (1.0% of their mean size), and 0.04 eV at worst."], "outcome": "The top is a saddle that was converged on DFT's forces, with a negative curvature along its mode. DFT relaxations from its two sides gave the structures before and after it. Those could stop at 0.05 eV/Å, so either may be a shelf and no true minimum. The saddle's mode hardly changes the reacting Mo–O distance, so it's mainly another motion, such as a turn, a slide or an approach to the slab.", "top_above_the_reactants_eV": {"covered": {"r²SCAN+rVV10": 0.79, "optB88-vdW": 0.73, "RPBE": 0.68}, "clean": {"rev-vdW-DF2": 0.22, "r²SCAN+rVV10": 0.19, "optB88-vdW": 0.18, "RPBE": 0.19}}, "top_above_the_free_molecule_eV": {"covered": {"r²SCAN+rVV10": -2.38, "optB88-vdW": -2.01, "RPBE": -0.13, "signs": "agree"}, "clean": {"rev-vdW-DF2": -3.84, "r²SCAN+rVV10": -4.35, "optB88-vdW": -3.9, "RPBE": -2.32}}, "rise_of_the_top_from_the_clean_face_eV": {"r²SCAN+rVV10": 1.97, "optB88-vdW": 1.89, "RPBE": 2.19, "signs": "agree"}, "entrance": "PET-MAD pressed the molecule through the layer onto the slab and lifted it off in several ways, and DFT relaxed only the highest point of the lowest one or two, with the height of its centre held and springs that keep its bonds from stretching far, which can raise it. A point whose layer then moved by over 0.8 Å is passed over, so the easiest way in may be lower. It lay 2.6 Å from the slab, and at -0.69 eV against the free molecule in rev-vdW-DF2. So no clear barrier over the gas was seen, but the potential may hide one further in. The layer moved by up to 0.4 Å in that relaxation, so a point further in may lie higher.", "rates": {"about": "By transition-state theory, at kT/h over the highest in free energy of the top and the two sides, with no tunnelling, diffusion or count of equivalent paths. Where two fragments meet, a constant is per site, and is to be multiplied by both coverages. The adsorbate's atoms vibrate harmonically on a rigid slab, with imaginary modes and those under 50 cm⁻¹ raised to that, which understates the entropy of what is loosely bound. They leave out the layer's own vibrations and the entropy of its arrangements. The products apart have no energy here, so no rise to them is counted.", "°C": [200, 300, 400], "forward": {"rev-vdW-DF2_zero_point_change_to_the_top_eV": 0.0, "rev-vdW-DF2_prefactor_over_the_top_at_300_°C_per_s": "2.4e+12", "log10_rate_constant_per_s": {"rev-vdW-DF2": [4.4, 5.8, 6.8], "r²SCAN+rVV10": [3.9, 5.4, 6.5], "optB88-vdW": [4.5, 5.9, 6.9], "RPBE": [5.1, 6.4, 7.3], "range": [1.2, 1.0, 0.8], "range_without_RPBE": [0.6, 0.5, 0.4]}}, "from_the_gas": {"about": "Of an ideal gas that is trapped at every collision, and then either leaves or takes this step, on 15 sites a nm². It assumes a free way to where the path begins, which may be a ready hole in the layer, so the real chance may be orders of magnitude lower.", "collisions_per_site_and_s_at_10_Pa": [6300.0, 5700.0, 5300.0], "log10_chance_per_collision_if_the_way_in_is_free": {"rev-vdW-DF2": [0.0, 0.0, 0.0], "r²SCAN+rVV10": [0.0, 0.0, 0.0], "optB88-vdW": [0.0, 0.0, 0.0], "RPBE": [-5.1, -5.1, -5.2], "range": [5.1, 5.1, 5.2], "range_without_RPBE": [0.0, 0.0, 0.0]}}}, "in_rev-vdW-DF2": {"apart": {"MoO2F2*": "Mo to 3 Mo; O to 2 Mo; O to 3 Mo"}, "along_the_path": {"before": {"eV_against_the_top_on_the_structures_mesh": -0.12, "parting_Mo1–O4_Å": 1.84, "bonded": "Mo to 3 Mo; O to 2 Mo; O to 3 Mo"}, "top": {"eV_against_the_top_on_the_structures_mesh": 0.0, "parting_Mo1–O4_Å": 1.88, "bonded": "Mo to 4 Mo; O to 2 Mo; O to 3 Mo"}, "after": {"eV_against_the_top_on_the_structures_mesh": -0.46, "parting_Mo1–O4_Å": 3.19, "bonded": "Mo to 4 Mo; O to 3 Mo (×2)"}}, "at_the_top": {"bonds_to_the_slab_Å": {"Mo1–Mo(s)": [2.6, 2.73, 3.08, 3.4], "O4–Mo(s)": [2.11, 2.49], "O5–Mo(s)": [2.06, 2.09, 2.1]}, "own_bonds_Å": {"Mo1–F2": 1.92, "Mo1–F3": 1.93, "Mo1–O4": 1.88, "Mo1–O5": 2.05}, "bader_charge_e": -1.76, "bader_charges_e": {"Mo1": 1.65, "F2": -0.66, "F3": -0.68, "O4": -0.99, "O5": -1.08}, "work_function_eV": {"the_layer_alone": 2.9, "with_it": 3.94}, "wavenumbers_cm-1": "21 87 124 157 172 192 223 299 324 459 502 535 555 585 630", "to_the_nearest_spectators_Å": ["O4–N(l) 2.45", "O5–N(l) 2.63", "O5–N(l) 2.81"], "structure_Å": "Mo1 0.00 0.00 2.13; F2 1.49 -0.26 3.30; F3 -0.70 1.39 3.27; O4 -1.64 -0.85 1.76; O5 0.58 -1.73 1.21; Mo(s) -0.78 -0.92 -0.17; Mo(s) -2.08 1.73 0.06; Mo(s) 1.93 -0.87 -0.10; Mo(s) 0.67 1.66 0.07; Mo(s) -3.41 -0.90 0.01; Mo(s) 0.33 -3.41 -0.02; N(l) -3.45 0.72 1.24; N(l) 3.21 -1.74 1.21; N(l) 1.68 -4.32 1.21"}}, "doubts": ["Some of these results are doubtful; see the notes after them."], "notes_on_the_results": {"doubts": ["On PET-MAD 37 of 112 starts of MoO2F2* on the clean face broke up, so it may split as it lands. Its state is only the lowest that stayed whole.", "On a rigid slab the saddle has no imaginary mode, so its lowest one is left out of the rates."]}, "run_times": ["a search for a fragment's layers with the learned potential PET-MAD (100 atoms): 1,037 s on 16 vCPUs (AMD EPYC).", "anneals by molecular dynamics, and relaxations with a learned potential, and not DFT (88 atoms): 86 s on one shared H100.", "relaxations with a learned potential, and not DFT (88 atoms): 1 s on one shared H100.", "rev-vdW-DF2 relaxation of a slab in our DFT code, 5 runs (88 atoms): 40 to 161 s each on 16 vCPUs (AMD EPYC, Intel Xeon).", "rev-vdW-DF2 single point on a slab in our DFT code, with a search for lower electronic states, 3 runs (88 to 93 atoms): 32 to 396 s each on 16 vCPUs (AMD EPYC).", "a search for a fragment's poses with the learned potential PET-MAD (69 atoms): 888 s on 16 vCPUs (AMD EPYC).", "a search for a step's saddles with the learned potential PET-MAD, 3 runs (69 to 93 atoms): 551 to 1,895 s each on 16 vCPUs (AMD EPYC, Intel Xeon).", "a search for a fragment's poses among spectators with the learned potential PET-MAD (93 atoms): 972 s on 16 vCPUs (Intel Xeon).", "rev-vdW-DF2 search for a saddle and its ends in our DFT code, with the learned potential PET-MAD choosing the steps, 3 runs (93 atoms): 201 to 1,083 s each on 16 vCPUs (AMD EPYC, Intel Xeon).", "r²SCAN+rVV10 single point on a slab in our DFT code, with a search for lower electronic states, 2 runs (88 to 93 atoms): 137 to 186 s each on 16 vCPUs (AMD EPYC).", "optB88-vdW single point on a slab in our DFT code, with a search for lower electronic states, 2 runs (88 to 93 atoms): 36 to 80 s each on 16 vCPUs (AMD EPYC).", "RPBE single point on a slab in our DFT code, with a search for lower electronic states, 2 runs (88 to 93 atoms): 51 to 102 s each on 16 vCPUs (AMD EPYC, Intel Xeon).", "rev-vdW-DF2 force constants of an adsorbate by finite differences in our DFT code (93 atoms): 932 s on 16 vCPUs (Intel Xeon)."]}